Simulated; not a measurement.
{"formula": "Sr3Pt2Sn4", "space_group": "C2/m", "property": "optical response and colour of a metal", "method": {"name": "r²SCAN", "program": "dft", "known_error": "In our tests on 21 metals, its reflectance near 633 nm missed the measured one by 4 percentage points in the median, but by 19 to 28 in copper, TiN and AuAl₂, and in an earlier test by 38 in VN."}, "notes": ["The spectrum is that of independent particles, without local fields or spin–orbit coupling. The free electrons' damping isn't calculated, but taken as 0.1 eV. The transitions between bands are smeared by 0.1 eV, and their lifetimes, which would smooth peaks and dips, are left out.", "A reflectance is a flat surface's at normal incidence, and the colour is that of its mirror reflection in daylight. They and ε are means over polarisations. The film is free-standing and has that mean ε, and the sunlight is AM1.5G. The sphere is far smaller than the wavelength, and a value for a range is a mean over photon energy.", "The lowest plasmon is taken as the first energy at which ε₁ rises through zero with an ε₂ under 2, or under 5 if that zero is sharp. The strongest peak of energy loss can lie far higher. Over 8 eV ε₁ often grazes zero, so the plasmon can be many eV wide, and another zero could have counted. Its energy hasn't been tested against measurement."], "structure": {"cell": {"a": 11.646, "b": 4.748, "c": 9.403, "beta": 110.86}, "sites": [["Sr", "2a", 0, 0, 0], ["Sr", "4i", 0.3209, 0, 0.3724], ["Pt", "4i", 0.4016, 0, 0.7294], ["Sn", "4i", 0.0216, 0, 0.3477], ["Sn", "4i", 0.2587, 0, 0.9001]], "relaxed_in": "r²SCAN", "starting_structure": "a calculated one from the Alexandria database"}, "values": {"unscreened_plasma_energy_of_free_electrons_eV": 2.4, "least_unscreened_plasma_energy_over_polarisations_eV": 2.01, "polarisation_of_plasmon_and_onset": "in the direction in which the crystal conducts best", "lowest_plasmon_eV": 12.31, "interband_onset_eV": null, "reflectance_percent": {"450 nm": 50, "550 nm": 57, "633 nm": 57, "650 nm": 56}, "permittivity_at_633_nm": {"ε1": 2.4, "ε2": 26}, "interband_ε2": {"0.5 eV": 21, "0.75 eV": 21, "1 eV": 19, "1.25 eV": 16, "1.5 eV": 23, "2 eV": 25, "3 eV": 14, "5 eV": 6.3}, "colour_CIELAB": {"L*": 80, "a*": -1, "b*": 6, "C*": 6}, "sunlight_absorbed_by_an_opaque_piece_percent": 48, "daylight_through_a_10_nm_film_percent": 22, "width_of_hyperbolic_range_eV": 0.0, "absorption_of_a_small_sphere_in_water_um2_per_um3": {"400 to 700 nm": 16, "700 to 1350 nm": 3.8}, "mean_interband_ε2_from_800_to_2500_nm": 19}, "ground_state": {"method": "r²SCAN", "program": "dft", "energy_above_hull_meV_per_atom": 39, "magnetic_order": "none"}, "notes_on_the_results": {"notes": ["The free electrons' plasma energy is 2.40 eV (2.6 along b, 2.6 at 4° from a and 2.0 nearly perpendicular to the ab plane). The plasmon is given for light polarised in the direction in which the crystal conducts best. That polarisation's ε₁ first rises through zero at 0.53 eV, but with an ε₂ of 19 that is too damped to count as a plasmon. The lowest zero that is sharp, or has little loss, is the plasmon at 12.31 eV.", "Up to 8 eV, the mean ε₂ of the transitions between bands has a local peak of 28 at 1.8 eV. For light polarised in the direction in which the crystal conducts best, the ε₂ of the transitions between bands is already over 1 at 0.3 eV, the lowest energy that is looked at, so no onset is given. A clear window, in which it stays under 1 just above the plasmon, is looked for only where the plasmon lies under 5 eV.", "At 633 nm, by axis, ε is −7.9 + 31i at 36° from a, 5.0 + 24i at 15° from c and 10 + 23i along b. Depending on the polarisation, the reflectance runs from 52 to 65%, a contrast of 13 points.", "The absorption of a small sphere of it in water has no strong, clear peak between 0.5 and 5 eV, but rises to 77 μm² per μm³ by 5 eV. The sphere's plasmon needs ε₁ near −3.5 and a small ε₂.", "From 1.84 eV to 2.85 eV, ε₁ is negative for one polarisation and positive for another, and that is the widest of several such stretches. But to count as hyperbolic it has to be larger in size than ε₂ in both, and no such range is 0.05 eV wide. Within that stretch it comes nearest at 2.01 eV, where ε is −9.6 + 28i at 38° from a and 8.5 + 24i along b.", "The remaining notes are on the crystal's structure and ground state.", "Another structure of this formula, one from Alexandria in space group C2/m too but with its atoms arranged differently, lies 14 meV per atom below the crystal."]}, "run_times": {"this_property": ["r²SCAN single point with independent-particle optics (9 atoms, 240 k-points, 120-point k-mesh for the optics, 155 bands, k·p interpolation between the k-points): 77 s on 4 vCPUs (AMD EPYC)."]}}